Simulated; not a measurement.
{"formula": "PtTe2", "space_group": "Cmcm", "property": "Bader charges", "method": {"name": "r²SCAN+rVV10, with Bader's analysis of the density", "program": "our DFT code", "known_error": "In our tests on over 100 crystals, our DFT code's and VASP's mean charges of an element differed by 0.01 e in the median, and by about 0.3 e at most, in perchlorates, where our DFT code's match a calculation with all the electrons."}, "notes": ["Sites are numbered by element in the order of the structure's list, and are given only where an element's atoms differ by 0.05 e or more.", "A Bader charge is not an oxidation state: in a salt it's usually smaller, and in an alloy it also counts how the atoms share the space.", "Our own script averages the atoms' charges, and gives any maximum of the density on a bond between two like atoms of a non-metal or metalloid to those atoms.", "Electrons between the atoms, as in an electride, count as an atom's unless the density has a maximum there.", "The values leave out spin–orbit coupling."], "values": {"mean_charges_e": {"Pt": -0.45, "Te": 0.22}, "charges_of_unlike_sites_e": {"Te1": 0.16, "Te2": 0.29}, "mean_basin_volumes_Å3": {"Pt": 21.7, "Te": 26.3}}, "structure": {"cell": {"a": 3.993, "b": 12.808, "c": 5.81}, "sites": [["Pt", "4c", 0, 0.1675, 0.25], ["Te", "4c", 0, 0.531, 0.25], ["Te", "4c", 0, 0.8049, 0.25]], "relaxed_in": "r²SCAN+rVV10", "starting_structure": "a calculated one from the Alexandria database"}, "ground_state": {"method": "r²SCAN+rVV10", "program": "our DFT code", "energy_above_hull_meV_per_atom": 69, "magnetic_order": "none"}, "notes_on_the_results": {"notes": ["The remaining notes are on the crystal's structure and ground state.", "The crystal lies 69 meV per atom above another structure of this formula, a measured one (COD 1537197) in space group P-3m1."]}, "run_times": {"this_property": ["Our DFT code, r²SCAN+rVV10 single point with Bader charges (6 atoms, 648 k-points): 34 s on 4 vCPUs (Intel Xeon)."]}}